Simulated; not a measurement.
{"property": "migration barrier of a dopant or an impurity", "host": "Y3Al5O12", "host_structure": "garnet", "guest": "C", "defect": "interstitial C", "charge": 4, "unpaired_electrons": 0, "choice_of_charge": "A rough first look in r²SCAN tried the charges +4, +2, 0 and −2. This one was taken as the lowest of those over part of the gap. It needn't be the stable one at a given Fermi level.", "definition": "The highest point of the lowest path that was found on which the guest can travel without end in at least one direction, counted from the defect's lowest form (a form is a relaxed local minimum), at a fixed charge and spin. As for diffusion in equilibrium, the path needn't pass through that form, though a guest that starts there has to get out of it first. The guest may take a host atom's site while that atom stays beside it (within 3.3 Å for the lowest form, unless the path has a lower one, and about 4.7 Å on the way, or 0.3 Å more in the larger cell). It leaves out the energy to form the defect, and any trapping at others.", "method": "Plane-wave PAW DFT in our DFT code, on the host's r²SCAN lattice, with the supercell fixed and all atoms free. Forms were relaxed from many starts and joined by climbing-image elastic bands, in r²SCAN at 420 eV, in 80 sites with one mean-value k-point. The search then went on from its low forms and hops in 320 sites with the Γ point. In all it took 177 relaxations and 153 bands in r²SCAN. r²SCAN's barrier is from single points on the deciding structures, at 520 eV with one mean-value k-point. HSE06's adds to each of those the change from r²SCAN to HSE06 in the 80-site cell, where both relaxed the forms and the bands. HSE06 had no search of its own. The barrier has no spin polarisation. Single points at 420 eV, with the searches' k-points, then tested the lowest form and the highest saddle against r²SCAN's triplet and, if that lay under 2.5 eV above, against a start with opposite spins. Warnings about magnetism can come from those. A charged cell has a uniform background, and no correction, which would nearly cancel in a barrier. There is no zero-point, thermal, spin–orbit or added dispersion term.", "known_errors": "Against measured barriers of interstitials, r²SCAN missed 13 in covalent semiconductors, mostly silicon, by 0.11 eV on average (at worst 0.75 too low); 5 of H, Li and He in TiO₂, SnO₂ and In₂O₃ by 0.42 eV on average (at worst 1.15 too low); and 10 loosely measured ones, most in nitrides, by 0.43 eV on average (at worst 1.15 too low). HSE06 did about as well. None was of a halogen or in HfO₂, ZrO₂ or Al₂O₃, and a measured barrier can include trapping or be along a harder direction. The search can miss a lower form or path. A second one, with other random starts and twice the effort, moved 3 of 97 barriers by over 0.1 eV. VASP, on the same structures, came within 0.02 eV of 18 r²SCAN barriers of closed-shell defects in hosts with a gap, on average, and 0.11 at worst.", "migration_barrier_eV": {"r2SCAN": 2.13, "HSE06": 2.07}, "r2SCAN_barrier_is_for_travel": "in all three dimensions", "directions": {"about": "These are r²SCAN's as relaxed, and those by extent count from form A. Directions and planes are in the conventional cell, and stand for their equivalents, which together may span more dimensions than one path does. All but the lowest had a lighter search, and so are upper bounds.", "r2SCAN_barriers_by_extent_of_travel_eV": {"in all three dimensions": 2.13}}, "path": {"about": "Structures and energies here are r²SCAN's as relaxed, before the final single points, and energies count from form A. A letter stands for all of a form's copies by symmetry, and a hop may be taken either way. Up to five of the lowest forms are listed, with those on the path. Other atoms than those named may lie well off their sites.", "forms": {"A": {"r2SCAN_energy_eV": 0.0, "is": "C between the sites. Nearest to the guest are 3 O at 1.25 to 1.33 Å."}, "B": {"r2SCAN_energy_eV": 0.27, "is": "C between the sites. Nearest to the guest are 3 O at 1.25 to 1.34 Å."}, "C": {"r2SCAN_energy_eV": 0.28, "is": "C 0.6 Å from a site of Al, with a displaced Al atom 2.5 Å from it. Nearest to the guest are 3 O at 1.26 to 1.32 Å."}, "D": {"r2SCAN_energy_eV": 0.51, "is": "C between the sites. Nearest to the guest are 3 O at 1.26 to 1.32 Å."}, "E": {"r2SCAN_energy_eV": 0.53, "is": "C 0.8 Å from a site of Al, with a displaced Al atom 2.4 Å from it. Nearest to the guest are 3 O at 1.24 to 1.36 Å."}, "F": {"r2SCAN_energy_eV": 0.78, "is": "C 0.7 Å from a site of Al, with a displaced Al atom 2.5 Å from it. Nearest to the guest are 3 O at 1.25 to 1.37 Å."}, "G": {"r2SCAN_energy_eV": 0.8, "is": "C 0.7 Å from a site of Al, with a displaced Al atom 2.3 Å from it. Nearest to the guest are 3 O at 1.24 to 1.34 Å."}, "H": {"r2SCAN_energy_eV": 0.84, "is": "C 0.7 Å from a site of Al, with a displaced Al atom 2.3 Å from it. Nearest to the guest are 3 O at 1.25 to 1.35 Å."}, "I": {"r2SCAN_energy_eV": 0.85, "is": "C between the sites. Nearest to the guest are 3 O at 1.24 to 1.33 Å."}, "J": {"r2SCAN_energy_eV": 0.95, "is": "C 0.7 Å from a site of Al, with a displaced Al atom 2.4 Å from it. Nearest to the guest are 3 O at 1.25 to 1.34 Å."}, "K": {"r2SCAN_energy_eV": 2.0, "is": "C between the sites. Nearest to the guest are 4 O at 1.35 to 1.44 Å."}}, "hops": [{"hop": 1, "between": ["I", "A"], "largest_moves": "C by 1.1 Å", "r2SCAN_energies_along_it_eV": [0.86, 1.12, 0.97, 0.52, 0.3, 0.0]}, {"hop": 2, "between": ["K", "I"], "largest_moves": "Al by 0.9 Å and C by 0.7 Å", "r2SCAN_energies_along_it_eV": [2.0, 2.13, 1.56, 1.25, 1.14, 0.86], "is_the_highest": true}, {"hop": 3, "between": ["D", "K"], "largest_moves": "O by 1.1 Å and C by 0.7 Å", "r2SCAN_energies_along_it_eV": [0.51, 0.77, 1.52, 2.08, 2.05, 2.0]}, {"hop": 4, "between": ["B", "D"], "largest_moves": "Al by 1.0 Å", "r2SCAN_energies_along_it_eV": [0.27, 0.44, 0.68, 0.6, 0.51]}, {"hop": 5, "between": ["A", "B"], "largest_moves": "Al by 0.9 Å and O by 0.8 Å", "r2SCAN_energies_along_it_eV": [0.0, 0.39, 0.49, 0.36, 0.27]}, {"hop": 6, "between": ["A", "C"], "largest_moves": "C by 1.1 Å, Al by 1.0 Å and Al by 0.9 Å", "r2SCAN_energies_along_it_eV": [0.0, 0.28, 1.26, 1.4, 1.62, 0.95, 0.79, 0.5, 0.28]}, {"hop": 7, "between": ["J", "C"], "largest_moves": "C by 0.8 Å", "r2SCAN_energies_along_it_eV": [0.95, 0.99, 1.19, 0.9, 0.37, 0.28]}, {"hop": 8, "between": ["G", "J"], "largest_moves": "Al by 0.9 Å", "r2SCAN_energies_along_it_eV": [0.8, 0.98, 1.13, 1.03, 0.95]}, {"hop": 9, "between": ["G", "F"], "largest_moves": "Al by 1.2 Å", "r2SCAN_energies_along_it_eV": [0.8, 1.01, 1.42, 0.96, 0.78]}, {"hop": 10, "between": ["F", "H"], "largest_moves": "Al by 1.2 Å", "r2SCAN_energies_along_it_eV": [0.78, 0.92, 1.14, 0.98, 0.84]}, {"hop": 11, "between": ["C", "H"], "largest_moves": "Al by 0.7 Å", "r2SCAN_energies_along_it_eV": [0.28, 0.48, 0.8, 0.86, 0.84]}], "a_sequence_of_hops_that_repeats": [1, 2, 3, 4, 5, 6, 7, 8, 9, 10, 11, 6], "at_the_highest_saddle": "Nearest to the guest are 3 O at 1.32 to 1.37 Å and 1 O at 1.76 Å.", "in_HSE06": "Its value is from another path than this one, which comes close in r²SCAN."}, "r2SCAN_as_relaxed_by_sites_in_the_supercell_eV": {"80": 2.06, "320": 2.13, "80, for the larger cell's form and saddle": 2.08}, "structures": {"about": "The cells are the host's r²SCAN ones. The atoms are those within 4.5 Å of the guest, in Å from it, as r²SCAN relaxed them. The saddle needn't lie beside the lowest form.", "space_group": "Ia-3d (230)", "conventional_cell_ang": [[12.009, 0.0, 0.0], [0.0, 12.009, 0.0], [0.0, 0.0, 12.009]], "supercell_ang": [[12.009, 12.009, 0.0], [12.009, -12.009, 0.0], [-12.009, 0.0, -12.009]], "lowest_form": ["C 0.00 0.00 0.00", "O -0.58 1.07 -0.27", "O -0.17 -0.64 1.10", "O 0.91 -0.51 -0.82", "O 2.26 0.42 1.23", "Al 1.95 -1.41 1.10", "Al 0.08 -1.38 -2.29", "Al -2.06 -0.34 1.84", "O -2.60 -1.03 0.33", "Y 1.97 1.93 -0.58", "O -0.99 -0.10 -2.75", "O -0.95 -2.53 -1.48", "Al -1.32 1.70 -2.22", "O -1.92 1.32 2.25", "O 1.14 -3.00 0.58", "Y -1.30 -2.91 0.78", "O 1.08 2.85 1.30", "O 0.52 2.25 -2.38", "Al 1.68 1.63 2.44", "Y -1.32 3.14 1.01", "O -3.04 1.08 -1.69", "O 0.47 0.98 3.58", "O -1.56 -1.84 2.87", "Y -2.87 -1.33 -2.09", "O 3.53 -1.68 0.31", "O 2.94 1.01 -2.40", "O 2.01 -1.88 2.82", "O 1.40 -1.91 -3.23", "O -1.63 3.38 -1.42", "Y 3.31 -1.36 -2.13", "Al 1.72 1.64 -3.55", "Y 0.24 -1.33 4.22"], "highest_saddle": ["C 0.00 0.00 0.00", "O 1.30 -0.17 -0.09", "O -0.67 -0.92 0.67", "O -0.70 0.33 -1.13", "O -0.02 1.61 0.71", "Al -2.41 0.00 -0.35", "Al 1.60 -0.70 -1.89", "Al 0.84 1.23 2.22", "O 0.80 -0.41 2.69", "O -2.47 0.70 1.23", "O 1.09 -2.38 -1.15", "Y 1.51 -2.09 1.39", "O 1.73 1.15 -2.30", "Y -0.08 2.55 -1.83", "Al -1.70 2.45 1.34", "Y -1.66 -0.69 2.89", "O -2.86 -1.31 -1.36", "O -1.93 2.99 -0.46", "O -0.84 1.76 3.07", "O 0.78 -0.98 -3.46", "Y -1.63 -0.68 -3.23", "O 2.38 2.04 2.11", "O -1.95 1.80 -2.93", "Al -0.08 -3.60 -1.67", "O 3.31 -1.17 -1.95", "Al 2.89 2.34 -1.62", "O 1.75 3.57 -1.01", "O -3.86 1.03 -1.01", "Al -3.05 2.45 -1.72", "O 0.17 -3.86 1.86", "O -1.22 -4.14 -0.41", "O -1.22 -3.00 -2.88", "O 3.99 1.70 -0.39", "Al -1.65 -3.85 1.37", "Y 1.48 3.96 1.33", "O 3.75 -1.76 1.66"]}, "warnings_in_any_run_including_those_set_aside": {"cutoff_below_recommended": "The cutoff of 420 eV is below the recommended 500 eV.", "changed_orbitals": "An atom's p, d or f electrons moved to other orbitals or atoms between two SCF runs.", "barrier_in_doubt": "The path is highest at an end point, so it has no barrier, to the accuracy of force_tolerance.", "neb_end_point": "The last end point is at least 0.724 eV higher than another geometry on the same side of the energy maximum, so the barrier from this end point is underestimated.", "lost_moment": "An atom or the cell lost its initial magnetic moment."}, "run_times": ["a first look at one charge, with several r²SCAN relaxations side by side, in our DFT code (81 atoms): 211 s on 16 vCPUs (AMD EPYC).", "a stretch of the search, which is many r²SCAN relaxations and elastic bands, in our DFT code, 4 runs (81 to 321 atoms): 2,876 to 6,496 s each on 16 vCPUs (AMD EPYC).", "r²SCAN single point, in our DFT code, 2 runs (81 atoms): 16 to 20 s each on 16 vCPUs (AMD EPYC).", "r²SCAN single point, at the higher cutoff and on the finer mesh, in our DFT code, 5 runs (321 atoms): 75 to 94 s each on 16 vCPUs (AMD EPYC).", "relaxations in r²SCAN and then in HSE06, in our DFT code (81 atoms): 47 s on 16 vCPUs (AMD EPYC).", "elastic bands in r²SCAN and then in HSE06, with their ends' relaxations, in our DFT code, 4 runs (81 atoms): 183 to 280 s each on 16 vCPUs (AMD EPYC).", "HSE06 single point, in our DFT code (81 atoms): 35 s on 16 vCPUs (AMD EPYC).", "r²SCAN single points that test a closed shell against spin-polarised states, in our DFT code, 3 runs (81 to 321 atoms): 38 to 218 s each on 16 vCPUs (AMD EPYC)."]}